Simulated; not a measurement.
{"series": "on β-Si₃N₄(0001) with 6.0 NH₂ and 6.0 NH per nm²: SiCl₄ loses one Cl after another, the first as it arrives from the gas", "what_changes": "the number of ligands already lost", "about": "These values are gathered from the members' own records, and the series may have further members that aren't given here. A pair of members is compared in the methods that have both. The methods disagree on it if two put it in opposite orders, each by more than any stated margin, and it's otherwise too close to tell if one is within that margin. Signs are counted likewise. A percentage is null where the mean size is within the margin. Agreement between methods doesn't show that they're right.", "quantities": [{"quantity": "the barrier from the lowest earlier minimum on the surface to the saddle, in eV", "methods_and_checks": [{"for": ["0"], "about": "Plane-wave PAW DFT on slabs in the DFT code, with no zero-point terms. A learned potential proposed the structures, r²SCAN+rVV10 converged them, and any other method is a single point on those. This sort of step missed our check against measurements. Against 4 measured apparent activation energies, of silanes with silica's OH and of water with Al–CH₃, with zero-point terms added, r²SCAN+rVV10 was off by 0.27 eV on average (31% of their mean size), and too low in 2. On the same structures the error was 0.26 eV (30%) in HSE06-D3(BJ), 0.28 eV (33%) in rev-vdW-DF2, 0.48 eV (56%) in RPBE. Of 5 differences over 0.3 eV between those cases, r²SCAN+rVV10 had the right sign in 3, and was off by 0.45 eV (55%) on average. One reference was measured in supercritical CO₂, and one is our slope through two measured rates. No barrier of a metal precursor, or on a nitride, was checked. As a rough test of energies, one molecule's ligand exchanges in r²SCAN+rVV10 released this share of a whole cycle's measured heat, which includes the film's condensation: 72% for Al₂O₃. RPBE has no dispersion term, so can put a state that dispersion binds, as it does a large adsorbed molecule, far too high. The methods' agreement is therefore also counted without it."}, {"for": ["1"], "about": "Plane-wave PAW DFT on slabs in the DFT code, with no zero-point terms. A learned potential proposed the structures, r²SCAN+rVV10 converged them, and any other method is a single point on those. This sort of step missed our check against measurements. Against 4 measured apparent activation energies, of silanes with silica's OH and of water with Al–CH₃, with zero-point terms added, r²SCAN+rVV10 was off by 0.27 eV on average (31% of their mean size), and too low in 2. On the same structures the error was 0.26 eV (30%) in HSE06-D3(BJ), 0.28 eV (33%) in rev-vdW-DF2, 0.48 eV (56%) in RPBE. Of 5 differences over 0.3 eV between those cases, r²SCAN+rVV10 had the right sign in 3, and was off by 0.45 eV (55%) on average. One reference was measured in supercritical CO₂, and one is our slope through two measured rates. No barrier of a metal precursor, or on a nitride, was checked. As a rough test of energies, one molecule's ligand exchanges in r²SCAN+rVV10 released this share of a whole cycle's measured heat, which includes the film's condensation: 72% for Al₂O₃. RPBE has no dispersion term, so can put a state that dispersion binds, as it does a large adsorbed molecule, far too high. The methods' agreement is therefore also counted without it. A value “on a cluster” is a hybrid's on the slab, corrected to the named method on a cluster that is cut from it, and so isn't independent of that hybrid's."}], "members": [{"member": "0", "note": "Its own record lists a doubt.", "r²SCAN+rVV10": 0.19, "HSE06-D3(BJ)": 0.23, "rev-vdW-DF2": 0.21, "RPBE": 0.27, "ωB97M-V": 0.22}, {"member": "1", "r²SCAN+rVV10": 1.96, "CCSD(T) on a cluster": 2.16, "HSE06-D3(BJ)": 1.92, "rev-vdW-DF2": 1.86, "RPBE": 2.53, "ωB97M-V": 2.1}], "agreement": {"margin": 0.03, "all methods but RPBE and CCSD(T) on a cluster": {"on_each_member's_sign": {"agree": 2, "disagree": 0}, "on_each_pair's_order": {"agree": 1, "disagree": 0}}, "all methods": {"on_each_member's_sign": {"agree": 2, "disagree": 0}, "on_each_pair's_order": {"agree": 1, "disagree": 0}}, "HSE06-D3(BJ) against r²SCAN+rVV10": {"on_each_member's_sign": {"agree": 2, "disagree": 0}, "on_each_pair's_order": {"agree": 1, "disagree": 0}, "mean_difference": 0.0, "mean_absolute_difference_as_percent_of_the_mean_size": 3.7, "mean_absolute_difference_in_changes_between_members_as_percent_of_their_mean_size": 4.5}, "rev-vdW-DF2 against r²SCAN+rVV10": {"on_each_member's_sign": {"agree": 2, "disagree": 0}, "on_each_pair's_order": {"agree": 1, "disagree": 0}, "mean_difference": -0.04, "mean_absolute_difference_as_percent_of_the_mean_size": 5.6, "mean_absolute_difference_in_changes_between_members_as_percent_of_their_mean_size": 6.8}, "ωB97M-V against r²SCAN+rVV10": {"on_each_member's_sign": {"agree": 2, "disagree": 0}, "on_each_pair's_order": {"agree": 1, "disagree": 0}, "mean_difference": 0.085, "mean_absolute_difference_as_percent_of_the_mean_size": 7.9, "mean_absolute_difference_in_changes_between_members_as_percent_of_their_mean_size": 6.2}, "RPBE against r²SCAN+rVV10": {"on_each_member's_sign": {"agree": 2, "disagree": 0}, "on_each_pair's_order": {"agree": 1, "disagree": 0}, "mean_difference": 0.325, "mean_absolute_difference_as_percent_of_the_mean_size": 30.2, "mean_absolute_difference_in_changes_between_members_as_percent_of_their_mean_size": 27.7}}}, {"quantity": "the largest rise on the whole way from the reactants to the products, any desorption included, in eV", "methods_and_checks": [{"for": ["0"], "about": "Plane-wave PAW DFT on slabs in the DFT code, with no zero-point terms. A learned potential proposed the structures, r²SCAN+rVV10 converged them, and any other method is a single point on those. This sort of step missed our check against measurements. Against 4 measured apparent activation energies, of silanes with silica's OH and of water with Al–CH₃, with zero-point terms added, r²SCAN+rVV10 was off by 0.27 eV on average (31% of their mean size), and too low in 2. On the same structures the error was 0.26 eV (30%) in HSE06-D3(BJ), 0.28 eV (33%) in rev-vdW-DF2, 0.48 eV (56%) in RPBE. Of 5 differences over 0.3 eV between those cases, r²SCAN+rVV10 had the right sign in 3, and was off by 0.45 eV (55%) on average. One reference was measured in supercritical CO₂, and one is our slope through two measured rates. No barrier of a metal precursor, or on a nitride, was checked. As a rough test of energies, one molecule's ligand exchanges in r²SCAN+rVV10 released this share of a whole cycle's measured heat, which includes the film's condensation: 72% for Al₂O₃. RPBE has no dispersion term, so can put a state that dispersion binds, as it does a large adsorbed molecule, far too high. The methods' agreement is therefore also counted without it."}, {"for": ["1"], "about": "Plane-wave PAW DFT on slabs in the DFT code, with no zero-point terms. A learned potential proposed the structures, r²SCAN+rVV10 converged them, and any other method is a single point on those. This sort of step missed our check against measurements. Against 4 measured apparent activation energies, of silanes with silica's OH and of water with Al–CH₃, with zero-point terms added, r²SCAN+rVV10 was off by 0.27 eV on average (31% of their mean size), and too low in 2. On the same structures the error was 0.26 eV (30%) in HSE06-D3(BJ), 0.28 eV (33%) in rev-vdW-DF2, 0.48 eV (56%) in RPBE. Of 5 differences over 0.3 eV between those cases, r²SCAN+rVV10 had the right sign in 3, and was off by 0.45 eV (55%) on average. One reference was measured in supercritical CO₂, and one is our slope through two measured rates. No barrier of a metal precursor, or on a nitride, was checked. As a rough test of energies, one molecule's ligand exchanges in r²SCAN+rVV10 released this share of a whole cycle's measured heat, which includes the film's condensation: 72% for Al₂O₃. RPBE has no dispersion term, so can put a state that dispersion binds, as it does a large adsorbed molecule, far too high. The methods' agreement is therefore also counted without it. A value “on a cluster” is a hybrid's on the slab, corrected to the named method on a cluster that is cut from it, and so isn't independent of that hybrid's."}], "members": [{"member": "0", "note": "Its own record lists a doubt.", "r²SCAN+rVV10": 0.19, "HSE06-D3(BJ)": 0.23, "rev-vdW-DF2": 0.21, "RPBE": 1.15, "ωB97M-V": 0.22}, {"member": "1", "r²SCAN+rVV10": 1.96, "CCSD(T) on a cluster": 2.16, "HSE06-D3(BJ)": 1.92, "rev-vdW-DF2": 1.86, "RPBE": 2.53, "ωB97M-V": 2.1}], "agreement": {"margin": 0.03, "all methods but RPBE and CCSD(T) on a cluster": {"on_each_member's_sign": {"agree": 2, "disagree": 0}, "on_each_pair's_order": {"agree": 1, "disagree": 0}}, "all methods": {"on_each_member's_sign": {"agree": 2, "disagree": 0}, "on_each_pair's_order": {"agree": 1, "disagree": 0}}, "HSE06-D3(BJ) against r²SCAN+rVV10": {"on_each_member's_sign": {"agree": 2, "disagree": 0}, "on_each_pair's_order": {"agree": 1, "disagree": 0}, "mean_difference": 0.0, "mean_absolute_difference_as_percent_of_the_mean_size": 3.7, "mean_absolute_difference_in_changes_between_members_as_percent_of_their_mean_size": 4.5}, "rev-vdW-DF2 against r²SCAN+rVV10": {"on_each_member's_sign": {"agree": 2, "disagree": 0}, "on_each_pair's_order": {"agree": 1, "disagree": 0}, "mean_difference": -0.04, "mean_absolute_difference_as_percent_of_the_mean_size": 5.6, "mean_absolute_difference_in_changes_between_members_as_percent_of_their_mean_size": 6.8}, "ωB97M-V against r²SCAN+rVV10": {"on_each_member's_sign": {"agree": 2, "disagree": 0}, "on_each_pair's_order": {"agree": 1, "disagree": 0}, "mean_difference": 0.085, "mean_absolute_difference_as_percent_of_the_mean_size": 7.9, "mean_absolute_difference_in_changes_between_members_as_percent_of_their_mean_size": 6.2}, "RPBE against r²SCAN+rVV10": {"on_each_member's_sign": {"agree": 2, "disagree": 0}, "on_each_pair's_order": {"agree": 1, "disagree": 0}, "mean_difference": 0.765, "mean_absolute_difference_as_percent_of_the_mean_size": 71.2, "mean_absolute_difference_in_changes_between_members_as_percent_of_their_mean_size": 22.0}}}, {"quantity": "the reaction energy, in eV", "methods_and_checks": [{"for": ["0"], "about": "Plane-wave PAW DFT on slabs in the DFT code, with no zero-point terms. A learned potential proposed the structures, r²SCAN+rVV10 converged them, and any other method is a single point on those. This sort of step missed our check against measurements. Against 4 measured apparent activation energies, of silanes with silica's OH and of water with Al–CH₃, with zero-point terms added, r²SCAN+rVV10 was off by 0.27 eV on average (31% of their mean size), and too low in 2. On the same structures the error was 0.26 eV (30%) in HSE06-D3(BJ), 0.28 eV (33%) in rev-vdW-DF2, 0.48 eV (56%) in RPBE. Of 5 differences over 0.3 eV between those cases, r²SCAN+rVV10 had the right sign in 3, and was off by 0.45 eV (55%) on average. One reference was measured in supercritical CO₂, and one is our slope through two measured rates. No barrier of a metal precursor, or on a nitride, was checked. As a rough test of energies, one molecule's ligand exchanges in r²SCAN+rVV10 released this share of a whole cycle's measured heat, which includes the film's condensation: 72% for Al₂O₃. RPBE has no dispersion term, so can put a state that dispersion binds, as it does a large adsorbed molecule, far too high. The methods' agreement is therefore also counted without it."}, {"for": ["1"], "about": "Plane-wave PAW DFT on slabs in the DFT code, with no zero-point terms. A learned potential proposed the structures, r²SCAN+rVV10 converged them, and any other method is a single point on those. This sort of step missed our check against measurements. Against 4 measured apparent activation energies, of silanes with silica's OH and of water with Al–CH₃, with zero-point terms added, r²SCAN+rVV10 was off by 0.27 eV on average (31% of their mean size), and too low in 2. On the same structures the error was 0.26 eV (30%) in HSE06-D3(BJ), 0.28 eV (33%) in rev-vdW-DF2, 0.48 eV (56%) in RPBE. Of 5 differences over 0.3 eV between those cases, r²SCAN+rVV10 had the right sign in 3, and was off by 0.45 eV (55%) on average. One reference was measured in supercritical CO₂, and one is our slope through two measured rates. No barrier of a metal precursor, or on a nitride, was checked. As a rough test of energies, one molecule's ligand exchanges in r²SCAN+rVV10 released this share of a whole cycle's measured heat, which includes the film's condensation: 72% for Al₂O₃. RPBE has no dispersion term, so can put a state that dispersion binds, as it does a large adsorbed molecule, far too high. The methods' agreement is therefore also counted without it. A value “on a cluster” is a hybrid's on the slab, corrected to the named method on a cluster that is cut from it, and so isn't independent of that hybrid's."}], "members": [{"member": "0", "note": "Its own record lists a doubt.", "r²SCAN+rVV10": -0.32, "HSE06-D3(BJ)": -0.5, "rev-vdW-DF2": -0.29, "RPBE": 0.32, "ωB97M-V": -0.37}, {"member": "1", "r²SCAN+rVV10": 1.23, "CCSD(T) on a cluster": 1.09, "HSE06-D3(BJ)": 1.19, "rev-vdW-DF2": 1.22, "RPBE": 1.27, "ωB97M-V": 1.1}], "agreement": {"margin": 0.03, "all methods but RPBE and CCSD(T) on a cluster": {"on_each_member's_sign": {"agree": 2, "disagree": 0}, "on_each_pair's_order": {"agree": 1, "disagree": 0}}, "all methods": {"on_each_member's_sign": {"agree": 1, "disagree": 1}, "on_each_pair's_order": {"agree": 1, "disagree": 0}}, "HSE06-D3(BJ) against r²SCAN+rVV10": {"on_each_member's_sign": {"agree": 2, "disagree": 0}, "on_each_pair's_order": {"agree": 1, "disagree": 0}, "mean_difference": -0.11, "mean_absolute_difference_as_percent_of_the_mean_size": 14.2, "mean_absolute_difference_in_changes_between_members_as_percent_of_their_mean_size": 9.0}, "rev-vdW-DF2 against r²SCAN+rVV10": {"on_each_member's_sign": {"agree": 2, "disagree": 0}, "on_each_pair's_order": {"agree": 1, "disagree": 0}, "mean_difference": 0.01, "mean_absolute_difference_as_percent_of_the_mean_size": 2.6, "mean_absolute_difference_in_changes_between_members_as_percent_of_their_mean_size": 2.6}, "ωB97M-V against r²SCAN+rVV10": {"on_each_member's_sign": {"agree": 2, "disagree": 0}, "on_each_pair's_order": {"agree": 1, "disagree": 0}, "mean_difference": -0.09, "mean_absolute_difference_as_percent_of_the_mean_size": 11.6, "mean_absolute_difference_in_changes_between_members_as_percent_of_their_mean_size": 5.2}, "RPBE against r²SCAN+rVV10": {"on_each_member's_sign": {"agree": 1, "disagree": 1}, "on_each_pair's_order": {"agree": 1, "disagree": 0}, "mean_difference": 0.34, "mean_absolute_difference_as_percent_of_the_mean_size": 43.9, "mean_absolute_difference_in_changes_between_members_as_percent_of_their_mean_size": 38.7}}}]}